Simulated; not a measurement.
{"formula": "La0.25Sr0.75Pd2Ge2", "space_group": "I4/mmm", "property": "random alloy", "of": {"alloy": "La1-xSrxPd2Ge2", "x": 0.75}, "method": {"name": "r²SCAN on a special quasirandom cell of 80 atoms, at 0 K and without the entropy of mixing", "program": "The DFT code, and icet 4.0 for the arrangement", "known_error": "We have no test on such alloys, and in our tests on eight alloys of two metals, the mixing energy missed the measured or fitted one by 17 meV per atom on average, and by 48 in Cu–Au."}, "notes": ["In our tests two codes' mixing energies differed by up to 1.3 meV per atom, which here would be 0.03 eV in the interaction parameter.", "Neither end member was found to have moments, and the cell was calculated without spin.", "The cell holds only 4 La atoms, so it is a rough stand-in for a random alloy.", "The distances are means over each shared site's 18 nearest atoms."], "values": {"mixing_energy_meV_per_atom": 4.0, "interaction_parameter_eV_per_shared_site": 0.106, "formation_energy_eV_per_atom": -0.765, "density_g_per_cm3": 7.7, "volume_Å3_per_atom": 19.77, "volume_above_vegards_law_percent": -0.1, "mean_nearest_neighbour_distances_Å": {"La–Pd": 3.37, "La–Ge": 3.44, "Sr–Pd": 3.37, "Sr–Ge": 3.47}}, "structure": {"cell": {"a": 4.398, "c": 10.22}, "sites": [[{"La": 0.25, "Sr": 0.75}, "2a", 0, 0, 0], ["Pd", "4d", 0, 0.5, 0.25], ["Ge", "4e", 0, 0, 0.3722]], "relaxed_in": "r²SCAN", "starting_structure": "one between the relaxed LaPd2Ge2 and SrPd2Ge2, both begun in the structure of LaPd2Ge2, which is a calculated one from the Materials Project"}, "ground_state": {"method": "r²SCAN", "program": "dft", "energy_above_hull_meV_per_atom": 4}, "notes_on_the_results": {"notes": ["The mixing energy takes the end members on the cell's own k-points, and would be 3.8 meV per atom with them on their usual meshes. In our tests on small cells of metals, the k-points left errors of up to 4 meV per atom in the mixing energy.", "The structure is the supercell's average, in LaPd2Ge2's symmetry, and the atoms lie up to 0.05 Å from its sites. A learned potential took the relaxation's first steps, and DFT finished it.", "The formation energy is relative to double hcp La, fcc Sr (ferromagnetic in r²SCAN, unlike the real metal; the moments lower that metal by about 8 meV per Sr atom), fcc Pd (ferromagnetic in r²SCAN, unlike the real metal; the moments lower that metal by about 10 meV per Pd atom) and diamond Ge."]}, "run_times": {"this_property": ["The learned potential PET-MAD, first guess at the structure, which DFT may not use, 2 runs (5 atoms): 7 to 20 s each on 4 vCPUs (AMD EPYC).", "r²SCAN single point, 5 runs (5 atoms): from 5 s (400 k-points, light settings) to 10 s (864 k-points) on 4 vCPUs (AMD EPYC), summing to 40 s.", "r²SCAN relaxation (5 atoms, 400 k-points, 5 steps): 10 s on 4 vCPUs (AMD EPYC).", "r²SCAN single point with band energies (5 atoms, 512 k-points, bands at 199 k-points): 15 s on 4 vCPUs (AMD EPYC).", "r²SCAN single point, 15 runs: from 6 s (5 atoms, 400 k-points, light settings) to 18 s (10 atoms, 216 k-points, spin-polarised, light settings) on 4 vCPUs (AMD EPYC), summing to 2.6 min.", "r²SCAN single point (80 atoms, 4×4×4 k-mesh): 6.2 min on 16 vCPUs (AMD EPYC).", "r²SCAN relaxation, 2 runs (5 atoms, 5 steps): 11 s (400 k-points) and 16 s (864 k-points) on 4 vCPUs (AMD EPYC).", "r²SCAN relaxation (80 atoms, 3×3×3 k-mesh, 4 steps): 4.5 min on 16 vCPUs (AMD EPYC).", "r²SCAN single point with band energies (5 atoms, 512 k-points, bands at 199 k-points): 14 s on 4 vCPUs (AMD EPYC).", "The learned potential PET-MAD, relaxations of the shaken end members, with the choice of their supercell (80 atoms): 38 s on 4 vCPUs (AMD EPYC).", "icet and the learned potential PET-MAD, search for a special quasirandom structure, and its relaxation to start DFT from (80 atoms): 38 s on 4 vCPUs (AMD EPYC).", "Together these used 3.3 vCPU-hours.", "Its runs, timed or not, include those on its pure end members."]}}